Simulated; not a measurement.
{"step": "CH3CH(CH)NCHCH* → CH3C(CH)NCHCH* + H*", "face": "NiSi(010)", "about": "Part of a network of reactions for the thermal atomic layer deposition of NiSi on itself. The slab was cut from the crystal at rev-vdW-DF2's lattice (a = 5.156, b = 3.364, c = 5.600 Å), and is 6.7 Å thick, with its lowest 40% of atoms held and Ni and Si outermost. In rev-vdW-DF2 its surface energy is 16% above that of the lowest face that was tried, (111), at chemical potentials midway between those of the film's equilibria with its two neighbouring solids. In rev-vdW-DF2's tests of this slab with Cl, CO and an adatom, a finer k-mesh than the energies' moved an energy of adsorption by up to 0.01 eV (0.9%), a wider cell (where the site was the same) by 0.05 eV (3.9%), and more held layers by 0.03 eV (2.3%), where the percentages are of those energies' mean size. Large adsorbates in the wide cell also shift the top atoms sideways, by up to 0.5 Å, which those tests don't cover. ", "method": "Plane-wave PAW DFT in our DFT code. rev-vdW-DF2 made the structures and vibrations, from starts that learned potentials proposed, and r²SCAN+rVV10, optB88-vdW and RPBE are single points on those structures. optB88-vdW is close kin to rev-vdW-DF2, so their agreement shows little, and RPBE has no dispersion, so it binds large fragments too weakly. A star marks what is adsorbed. Each fragment is alone in its cell on a clean face, where a film that grows is crowded and rough. Energies are electronic, with no zero-point energy unless they say so. The slab is Ni40Si40, with its lowest 32 atoms held, in a cell of 1.16 nm² by 25 Å, with a dipole correction. Its k-mesh is 2×2 shifted for structures and 3×3 shifted for energies, which are extrapolated from a Gaussian smearing of 0.2 eV. Each energy had a search for lower electronic states. rev-vdW-DF2's also tested for a magnet, and the other methods have spin only where it found one. Wavenumbers are with the slab held still, so by the reduced mass the stretch of a bond to one of its atoms is too low, by up to about half where that atom is much the lighter. Reactants and products are each at their lowest found, and apart, from runs that aren't among those timed here. Atoms count as bonded within 1.22 times the sum of their covalent radii plus 0.1 Å, and hollows of different stacking aren't told apart.", "search": "The learned potential PET-MAD began 18 scans and 40 guesses with the bonds half made, and refined the lowest, which it also tried at 24 other places. Another learned potential climbed from 32 copies of the lowest tops. DFT tried 2 of the lowest paths, and a lower one may exist. Moves between sites and conformers are taken to be faster than the step. One calculator jumped between all these structures, which is the likely cause of any warning on its trajectory's energy.", "known_errors": ["Against 15 barriers of small molecules on Ru, Rh, Ir and NiAl, derived from measurements (three are those of functionals that match molecular beams, one of them RPBE), the mean absolute error was 0.41 eV (46% of the mean size) in rev-vdW-DF2, 0.50 (55%) in r²SCAN+rVV10, 0.35 (39%) in optB88-vdW and 0.16 (18%) in RPBE. On average rev-vdW-DF2 put the 7 from the gas 0.56 eV (77%) too low, the 5 splittings on the surface 0.29 eV (31%) too low and the 3 recombinations 0.28 eV (22%) too high. In rev-vdW-DF2, 29 differences between them of over 0.2 eV (0.87 on average) were 58% off, and 86% had the right sign. So rev-vdW-DF2 missed our pass mark (0.2 eV and 25%, with differences under 50% off and 85% right in sign). RPBE met it. Trends between faces are barely tested. No measured case had a halogen, a precursor or a large ligand, or was on Mo or a silicide.", "A random 162 steps were searched again on PET-MAD alone, about three times as hard and from another seed. In rev-vdW-DF2 its top was over 0.1 eV lower (about 14% of a typical barrier) in 24, and that much higher in 11. Only 10 of the lower ones were converged saddles that lead to the products, and those were at most 0.5 eV lower.", "As a test of the program alone, VASP made r²SCAN+rVV10 single points on the same structures for 1099 steps of smaller fragments without spin. Its barriers differed from our DFT code's by a mean 0.004 eV (0.6% of their mean size), and by at most 0.03."], "outcome": "The top is a saddle that was converged on DFT's forces, with a negative curvature along its mode. DFT relaxations from its two sides gave the structures before and after it. Those could stop at 0.05 eV/Å, so either may be a shelf and no true minimum.", "top_above_the_reactants_eV": {"rev-vdW-DF2": 0.86, "r²SCAN+rVV10": 0.94, "optB88-vdW": 0.91, "RPBE": 0.93, "range": "0.08 eV, 9% of their mean size (0.08 eV without RPBE)"}, "reaction_energy_eV": {"rev-vdW-DF2": -0.16, "r²SCAN+rVV10": -0.27, "optB88-vdW": -0.24, "RPBE": -0.3, "range": "0.14 eV, 58% of their mean size (0.11 eV without RPBE)", "signs": "agree"}, "rates": {"about": "By transition-state theory, at kT/h over the highest in free energy of the top and the two sides, with no tunnelling, diffusion or count of equivalent paths. Where two fragments meet, a constant is per site, and is to be multiplied by both coverages. The adsorbate's atoms vibrate harmonically on a rigid slab, with imaginary modes and those under 50 cm⁻¹ raised to that, which understates the entropy of what is loosely bound.", "°C": [200, 300, 400], "forward": {"rev-vdW-DF2_zero_point_change_to_the_top_eV": -0.16, "rev-vdW-DF2_prefactor_over_the_top_at_300_°C_per_s": "6.3e+12", "log10_rate_constant_per_s": {"rev-vdW-DF2": [5.3, 6.6, 7.6], "r²SCAN+rVV10": [4.5, 6.0, 7.0], "optB88-vdW": [4.8, 6.2, 7.3], "RPBE": [4.5, 6.0, 7.1], "range": [0.8, 0.6, 0.6], "range_without_RPBE": [0.8, 0.6, 0.6]}}, "backward": {"rev-vdW-DF2_zero_point_change_to_the_top_eV": -0.05, "rev-vdW-DF2_prefactor_over_the_top_at_300_°C_per_s": "1.4e+12", "log10_rate_constant_per_s": {"rev-vdW-DF2": [1.8, 3.6, 4.9], "r²SCAN+rVV10": [-0.1, 2.0, 3.5], "optB88-vdW": [0.5, 2.5, 3.9], "RPBE": [-0.5, 1.7, 3.2], "range": [2.3, 1.9, 1.7], "range_without_RPBE": [1.9, 1.6, 1.4]}}}, "in_rev-vdW-DF2": {"apart": {"CH3CH(CH)NCHCH*": "C to 1 Ni and 1 Si (×2); N to 1 Si", "CH3C(CH)NCHCH*": "C to 1 Si (×2); N to 1 Si", "H*": "H to 1 Si"}, "along_the_path": {"before": {"eV_against_the_top_on_the_structures_mesh": -0.57, "parting_C6–H7_Å": 1.11, "bonded": "C to 1 Ni and 1 Si; N to 1 Ni; C to 2 Si"}, "top": {"eV_against_the_top_on_the_structures_mesh": 0.0, "parting_C6–H7_Å": 1.45, "bonded": "C to 1 Ni and 1 Si; N to 1 Ni; H to 1 Si; C to 2 Si"}, "after": {"eV_against_the_top_on_the_structures_mesh": -0.9, "parting_C6–H7_Å": 3.01, "bonded": "C to 1 Ni and 1 Si; C to 1 Ni; N to 1 Ni; H to 1 Si; C to 2 Si"}}, "at_the_top": {"bonds_to_the_slab_Å": {"C1–Si(s)": [1.85], "C1–Ni(s)": [2.24], "N5–Ni(s)": [1.95], "H7–Si(s)": [1.78], "C8–Si(s)": [1.94, 2.0]}, "own_bonds_Å": {"C1–C3": 1.4, "C3–N5": 1.37, "N5–C6": 1.38, "C6–C8": 1.51, "C6–C10": 1.52}, "bader_charge_e": -2.28, "bader_charges_e": {"C1": -0.79, "C3": 0.37, "N5": -1.09, "C6": 0.4, "C8": -1.15, "C10": 0.03}, "work_function_eV": {"clean": 5.01, "with_it": 4.22}, "d_band_centre_of_the_bonded_atoms_when_clean_eV": -1.77, "largest_move_of_a_slab_atom_Å": 0.42, "wavenumbers_cm-1": "970i 123 134 161 203 282 295 312 375 458 495 588 596 642 699 761 869 877 888 962 988 1037 1068 1128 1168 1185 1231 1280 1323 1353 1423 1431 1449 2940 2960 3012 3029 3039 3058", "structure_Å": "C1 0.00 0.00 1.58; H2 -0.74 0.60 2.12; C3 1.29 -0.05 2.12; H4 1.52 0.54 3.01; N5 2.26 -0.87 1.61; C6 3.58 -0.71 1.99; H7 3.83 0.55 1.33; C8 4.53 -1.72 1.37; H9 5.23 -2.11 2.12; C10 3.93 -0.29 3.41; H11 3.69 -1.10 4.11; H12 3.41 0.62 3.72; H13 5.01 -0.09 3.47; Si(s) -0.24 -0.81 -0.07; Ni(s) 1.24 0.99 0.00; Ni(s) 1.91 -1.59 -0.17; Si(s) 3.42 1.75 0.09; Si(s) 5.55 -0.87 -0.04; Si(s) 3.62 -3.01 0.16"}}, "run_times": ["a search for a fragment's poses with the learned potential PET-MAD (93 atoms): 671 s on 16 vCPUs (AMD EPYC).", "a search for a step's saddles with the learned potential PET-MAD (93 atoms): 482 s on 16 vCPUs (AMD EPYC).", "rev-vdW-DF2 search for a saddle and its ends in our DFT code, with the learned potential PET-MAD choosing the steps, 2 runs (93 atoms): 326 to 695 s each on 16 vCPUs (AMD EPYC, Intel Xeon).", "rev-vdW-DF2 relaxation of a slab in our DFT code (80 atoms): 40 s on 16 vCPUs (Intel Xeon).", "rev-vdW-DF2 single point on a slab in our DFT code, with a search for lower electronic states, 3 runs (80 to 93 atoms): 38 to 545 s each on 16 vCPUs (AMD EPYC, Intel Xeon).", "r²SCAN+rVV10 single point on a slab in our DFT code, with a search for lower electronic states, 2 runs (80 to 93 atoms): 133 to 477 s each on 16 vCPUs (AMD EPYC, Intel Xeon).", "optB88-vdW single point on a slab in our DFT code, with a search for lower electronic states, 2 runs (80 to 93 atoms): 35 to 150 s each on 16 vCPUs (AMD EPYC, Intel Xeon).", "RPBE single point on a slab in our DFT code, with a search for lower electronic states, 2 runs (80 to 93 atoms): 28 to 54 s each on 16 vCPUs (AMD EPYC).", "searches for saddles and their ends with a learned potential, and not DFT (93 atoms): 20 s on one shared H100.", "rev-vdW-DF2 force constants of an adsorbate by finite differences in our DFT code, 3 runs (93 atoms): 403 to 628 s each on 16 vCPUs (AMD EPYC, Intel Xeon)."]}